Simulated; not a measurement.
{"formula": "Cu3TiO4", "space_group": "C2/m", "property": "magnetic ground state among collinear orders", "method": {"name": "r²SCAN+U (U = 1.4 eV on Ti)", "program": "dft", "known_error": "On oxides and halides with a U in our tests, it told rightly whether a magnet has a net moment or is an antiferromagnet in 158 of 184, missed measured ordered moments by 0.3 μB on average, and gave an order to 10 of 11 that really have none. Its competing phases and elements may have used any of our builds. Put on one zero, their energies agreed within 0.13 meV per atom in nine of ten, but about one magnetic run in fifty ended in another state."}, "notes": ["The moments are spins alone, and a site's is that within a sphere whose radius is about 0.4 of its atom's shortest bond.", "A label such as Cu1 counts that element's sites, in the structure's order.", "r²SCAN binds monovalent Cu in oxides too weakly against divalent Cu and the metal, by about 0.1 eV for each Cu atom in our test against measurement. So it makes Cu₂O unstable against CuO and Cu, though the real one is stable."], "caution": "Some of these results are doubtful; see the notes after them.", "values": {"magnetic_order": "antiferromagnetic", "kind_of_order_is_decided_in_this_method": true, "net_moment_μB_per_formula_unit": 0.0, "site_moments_μB": {"Cu1": [0.62, -0.62], "O2": [0.13, -0.13]}, "list_of_orders": [{"order": "the ground state's order (spins opposed in none of the Cu1–Cu1 pairs at 2.94 Å, all at 5.78 Å and none at 6.02 Å)", "energy_meV_per_magnetic_atom": -3.7}, {"order": "spins opposed in all of the Cu1–Cu1 pairs at 2.94 Å, none at 5.78 Å and half at 6.02 Å", "energy_meV_per_magnetic_atom": -1.6}, {"order": "parallel spins", "energy_meV_per_magnetic_atom": 0}, {"order": "spins opposed in none of the Cu1–Cu1 pairs at 2.94 Å, none at 5.78 Å and all at 6.02 Å", "energy_meV_per_magnetic_atom": 0.1}]}, "structure": {"cell": {"a": 11.683, "b": 2.942, "c": 5.779, "beta": 107.01}, "sites": [["Cu", "2a", 0, 0, 0], ["Cu", "4i", 0.2658, 0, 0.7064], ["Ti", "2d", 0, 0.5, 0.5], ["O", "4i", 0.1043, 0, 0.6553], ["O", "4i", 0.4294, 0, 0.7791]], "relaxed_in": "r²SCAN+U (U = 1.4 eV on Ti)", "starting_structure": "a calculated one from the Alexandria database"}, "ground_state": {"method": "r²SCAN+U", "program": "dft", "energy_above_hull_meV_per_atom": 35}, "notes_on_the_results": {"notes": ["By their coarse meshes of k-points, the list's energies can be several meV off.", "The crystal's relaxation began in space group Cm with 8 atoms in the primitive cell, and ended within 0.03 Å of the higher symmetry of space group C2/m.", "Spins are parallel out to 2.94 Å, and opposed in all of the Cu1–Cu1 pairs at 5.78 Å and in none at 5.88 Å. The spins form alternating (001) layers, 5.5 Å apart.", "This is the lowest state found from 34 collinear starts. The list's distances and energies, per magnetic atom, are from rougher runs with fewer k-points, on one structure close to the final one. With the two compared states relaxed and with the full k-points, this state lies 3.7 meV per magnetic atom below parallel spins. The list leaves out further states. The atoms that count as magnetic here are 1/3 of the Cu.", "Parallel spins end 609 meV per magnetic atom lower from a later start than from their first one, which may come from another structure, other moments or another filling of the orbitals.", "The crystal has moments on Cu, which has no U, and in our tests on such compounds the gap in r²SCAN+U was typically a third of HSE06's."]}}